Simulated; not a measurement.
{"title": "Selective deposition: RuO₄ [ruthenium tetroxide] on a layer of the inhibitor Hhfac [hexafluoroacetylacetone (enol)] on bare Cu(111)", "layer": {"each_molecule_binds_by": "Hhfac → C₅HO₂F₆* + ½ H₂", "molecules_in_the_full_cell": 4, "molecules_per_nm2": 2.7, "note": "The layer is taken as given here, whether or not it would form and last at a process's temperature."}, "notation": "A star marks what is bound to the surface, and an inhibitor's group is written as its formula in square brackets.", "series": [{"series": "Selective deposition: RuO₄ [ruthenium tetroxide] on a layer of Hhfac [hexafluoroacetylacetone (enol)] on each surface", "what_changes": "the surface"}, {"series": "Selective deposition: each precursor on a layer of Hhfac [hexafluoroacetylacetone (enol)] on bare Cu(111)", "what_changes": "the precursor"}, {"series": "Selective deposition: RuO₄ [ruthenium tetroxide] on a layer of each inhibitor on bare Cu(111)", "what_changes": "the inhibitor"}], "method": {"slab": "The slab was cut from the bulk crystal, with 4 atomic layers. The lowest 2 are held at the bulk's places. Its pattern was then repeated in a wider cell. Learned potentials proposed the layer's packing. For this record DFT relaxed all but the 54 held atoms of the slab's 164 (Cu₁₀₈C₂₀H₄O₈F₂₄), in a periodic cell of 13.08 by 13.08 Å at 120° (1.48 nm²) that is 27.5 Å high. Those atoms and that height are the full layer's.", "dft": "Plane-wave PAW DFT, with a cutoff of 570 eV (around which the plane waves fade out), a 2×2 mesh of k-points shifted from Γ by 0.5 and 0.5 of a step, Gaussian smearing of 0.2 eV and a dipole correction. Each gas is one molecule in a box, at the same cutoff. Structures were converged on r²SCAN+rVV10's own forces, to 0.05 eV/Å, or at worst 0.1, unless a doubt says otherwise, by our optimiser, in which a learned potential only chooses the next point. Each energy is then a single point with a search for lower electronic states, magnetic ones included. The values in optB88-vdW and rev-vdW-DF2 are such single points on r²SCAN+rVV10's structures, and not those methods' own minima or saddles.", "search": "The structures were proposed by the potential PET-MAD (PET-MAD-S 1.6, learned from r²SCAN without spin), with D3(BJ) added. For binding, the whole precursor was dropped on the layer from up to 32 starts, and the lowest were briefly annealed with the layer. A reaction's own start counts as bound too, unless the potential's way in to it has a hump that would hinder it. A lower start behind such a hump is noted, or listed as a reaction if it binds by over 1.8 eV. Each search's energies count from the lowest, in DFT, of a few forms of the layer alone, among them any lower one that it had itself made. These reactions were searched, unless a note says otherwise: the sort that is fastest on the clean face and up to two others, at the roomiest places that the layer leaves, and the likeliest of a few sorts of attack on the inhibitor. For each, the precursor was lowered into the layer from up to 32 starts, held with its bonds half made, and annealed. The lowest structures were climbed to saddles, or scanned along those bonds. Where the top was low, the precursor was also drawn back out by stages, to look for a higher point on its way in. DFT then converged the best path's top and its products, but didn't follow the path between them. A saddle has a negative curvature in DFT along the reacting bonds, and may have soft unstable motions besides. Where none was reached, the top is a structure that springs held, without the springs' energy, which can lie above or below the true saddle. Where the way in has a top too, the values are for the one whose free energy at 500 K is estimated to be higher, and each rate takes whichever is higher by its own method and temperature. A second learned potential also annealed some of the best structures, and its structure is used where DFT found that clearly lower. A lower pose or path, or another reaction altogether, may exist.", "warnings": "The optimiser's points go through the program's interface for dynamics, which can warn of a trajectory's energy whenever the search jumps to an unrelated structure. A real change of electronic state at a given structure shows against its single point, and is then listed as a doubt.", "states": "All of these are r²SCAN+rVV10's, unless a key names another method. An atom's number is its place in the cell, and a bonded neighbour is any atom within about 1.3 times the sum of the covalent radii, which at a saddle can be a mere contact. Energies count from the surface before the step, with any arriving gas far away. Atoms' moments are Hirshfeld's. The dipole is the whole cell's, and is positive where its positive end is on top. The room above a site is the mean distance to the inhibitors' nearest heavy atom from points 1.5, 3 and 4.5 Å above it, each counted up to 6 Å. Positions are those of the precursor and the atoms that hold it, with the vacuum along +z.", "rates": "Rates are by transition-state theory, from each named method's energies on r²SCAN+rVV10's structures, with a value for each temperature. The spread is the range of the methods' logarithms. rev-vdW-DF2 and optB88-vdW are close kin, so their agreement shows little. Gases are ideal, with their translation, rigid rotation, symmetry number and spin. Vibrations from the clean face are r²SCAN+rVV10's harmonic ones for the same sort of state without the inhibitor, so they leave out any entropy that crowding takes. Estimated vibrations come from a rule of ours, which turns a gas's rigid motions into soft vibrations and is fitted to calculated ones, so their prefactors are only typical ones. On 919 calculated states, most of them outside that fit, it misses the free energy's thermal part by 12% on average (about 13-fold in a rate at 280 °C), and by far more with bulky ligands, so it's shifted to match a like calculated state where there is one. Every site is taken to cover 0.2 nm², to match the calculated one, to ignore its neighbours and to trap each molecule that strikes it while it's empty. Desorption follows from that by detailed balance. “At once” marks a constant over kT/h, about 10¹³ s⁻¹, where this theory fails and no spread is given. A reaction's rate is how fast an unreacted site is converted for good, if that were its only reaction. A product can fall back until its by-product leaves, or until a further step uses it up, which is assumed to take a second. Only the time that a site spends unreacted is counted, so a rate can exceed that step's. The rate includes the wait for a molecule, so it can't exceed the collisions, and methods that all reach that limit may still differ on the barrier. Tunnelling, other conformers and a weakly bound molecule's free gliding are left out, so the spread isn't the whole error. These are single steps on an ideal face, and not rates of growth."}, "known_errors": ["This method's transition states missed our check against measurements: r²SCAN+rVV10 put 18 of 19, mostly of small molecules on silicon and metals, lower against the gas than experiments do, and was off by 0.38 eV on average (76% of their mean size, or 3.7 decades in a rate at 250 °C), and rev-vdW-DF2 by 0.30 eV (59%). A second check judged r²SCAN+rVV10's mean errors by pass marks that we fixed beforehand. Its measurements are mostly of small molecules, and its desorptions mostly of weakly bound ones, near 200 K. The 55 free-energy barriers to desorption from metals were 22% off, mostly too high, which passes, but is no better than guessing one value for all (rev-vdW-DF2 was 30% off, mostly too low, and misses). Without Au and Ag r²SCAN+rVV10's error is 32%, which would miss. The 31 on bare oxides and graphite were 18% off, which passes (rev-vdW-DF2 was 29% off, and misses). The 20 prefactors of desorption were 1.5 decades off, mostly too high, which only just passes, but is no better than guessing one value for all. The 16 free-energy barriers to a first reaction on metals were 26% off, mostly too low, which misses (rev-vdW-DF2 was 26% off, mostly too low, and misses). The 14 free-energy barriers to a layer's decomposition on metals were 51% off, mostly too high, which misses, and is no better than guessing one value for all (rev-vdW-DF2 was 50% off, and misses). The worst was four times too high, in a perfect layer that left its fragments no free site, and 3 more layers gave no value. The 10 chances that a precursor reacts at a collision were 4.2 decades off, too high in 8, which misses, and is no better than guessing one value for all (rev-vdW-DF2 was 4.0 decades off, too high in 8, and misses). About half of those references are our estimates from the dose that saturates a face, whereas the calculation is for its best site. The 12 chances that H₂ or CH₄ reacts at a collision with a metal were 1.6 decades off, too high in 12, which passes (rev-vdW-DF2 was 1.0 decades off, too high in 10, and passes). The 43 full layers' densities were 27% off, which misses. On metals the outcome was right for 42 of 43 molecules that react on heating, and 18 of 27 that leave whole, which misses. Another 5 of its slowest cases hadn't ended. No rate was checked for a precursor of Mo, Ru or Hf, on a native oxide, or for any precursor on a layer.", "The layer is one packing in a small periodic cell, on an ideal slab, and a missing molecule repeats in every cell. A real layer has a range of gaps, and boundaries and dirt, and can spread aside to make room. A co-reactant can also change it, as by hydrolysing a silane's remaining ligands. So these numbers don't say whether a real film grows. No barrier in a layer has been checked against a measurement.", "Forty cases on layers were searched again, from another seed and with twice the effort. In r²SCAN+rVV10, 76 bound states moved by 0.06 eV on average (5% of the binding), and three were lower by 0.2 to 0.9 eV. 126 reactions' tops moved by 0.15 eV (13% of their mean distance from the gas's level): 12 were lower by 0.2 to 1.3 eV, and 14 higher by 0.2 to 1.0. So the fastest rate at 250 °C moved over a hundredfold on 17 of 75 faces. Both searches share their potentials and their rules for sites, and can miss the same path.", "Outside the rates, energies are electronic ones, extrapolated to no smearing, with no zero-point, thermal or entropy terms and no spin–orbit coupling. They hold for this slab and coverage, and the slab's size wasn't varied for this case.", "These are calculated steps on ideal slabs, and no forecast of whether or where a film grows, even where the methods agree. A rule that we built on such steps called 22 of 50 published cases of selective deposition rightly (44%), where always saying “no selectivity” gets 25."], "on_the_full_layer": {"the_layer_alone": {"room_above_the_roomiest_site_Å": 1.8, "work_function_eV": 4.78, "dipole_e_Å": 0.17}, "binding": {"doubts": ["Some of these results are doubtful; see the notes after them."], "value": {"quantity": "adsorption energy of the whole precursor, which is negative where it binds", "eV": {"r²SCAN+rVV10": -3.74, "optB88-vdW": -2.66, "rev-vdW-DF2": -2.46}, "agreement": "The slab's 3 methods with dispersion agree on the sign, and span 1.28 eV, or 34% of r²SCAN+rVV10's value."}, "held_by": "bonding of its O to the face's Cu and bonding of its Ru to the face's Cu", "shortest_distances_Å": {"its O to the face's Cu": 1.95}, "height_of_its_Ru_above_the_undisturbed_layer's_highest_heavy_atom_Å": -3.1, "bader_charge_of_the_bound_molecule_e": -1.95, "notes_on_the_results": {"doubts": ["The search moved inhibitors by up to 3.3 Å across the face, and the energies include that. No barrier to those moves was calculated, so the layer may block more than this shows."]}}, "reactions": [{"sort": "scission of its Ru–O bond", "equation": "RuO₄ → RuO₃* + O*", "outcome": "DFT converged a saddle.", "doubts": ["Some of these results are doubtful; see the notes after them."], "values": [{"quantity": "energy of the saddle, from the layer and the gas apart", "eV": {"r²SCAN+rVV10": -2.79, "optB88-vdW": -1.61, "rev-vdW-DF2": -1.43}, "agreement": "The slab's 3 methods with dispersion agree on the sign, and span 1.36 eV, or 49% of r²SCAN+rVV10's value."}, {"quantity": "barrier, from the bound precursor to the saddle", "eV": {"r²SCAN+rVV10": 0.95, "optB88-vdW": 1.06, "rev-vdW-DF2": 1.03}, "agreement": "The slab's 3 methods with dispersion span 0.11 eV, or 12% of r²SCAN+rVV10's value."}, {"quantity": "that top less the same reaction's on the clean face, each from its own reactants apart, in its own cell and at its own best site, which needn't be the same one", "eV": {"r²SCAN+rVV10": 0.02, "optB88-vdW": 0.29, "rev-vdW-DF2": 0.37}, "agreement": "The slab's 3 methods with dispersion agree on the sign, and span 0.35 eV."}, {"quantity": "reaction energy with all the products on the surface, from the layer and the gas apart", "eV": {"r²SCAN+rVV10": -2.98, "optB88-vdW": -1.77, "rev-vdW-DF2": -1.59}, "agreement": "The slab's 3 methods with dispersion agree on the sign, and span 1.39 eV, or 47% of r²SCAN+rVV10's value."}], "states": [{"state": "the reaction's top", "energy_eV": -2.79, "lengths_Å": {"Ru165–O167": 2.5, "Ru165–Cu91": 2.92, "O167–Cu99": 1.91}, "height_of_its_Ru_above_the_undisturbed_layer's_highest_heavy_atom_Å": -3.5, "bonded_neighbours_Å": {"Cu91": "O166 1.99, 9 Cu at 2.46 to 2.58, Ru165 2.92", "Cu99": "O167 1.91, 9 Cu at 2.46 to 2.61", "Ru165": "O168 1.68, O169 1.82, O166 1.90, Cu95 2.47, Cu90 2.65, Cu91 2.92", "O167": "Cu100 1.88, Cu99 1.91, Cu95 1.97"}, "bader_charges_e": {"Cu91": 0.23, "Cu99": 0.27, "Ru165": 1.54, "O167": -1.03}, "moments_muB": {"cell": 1.59, "Cu91": 0.01, "Cu99": 0.0, "Ru165": 0.96, "O167": 0.05}, "work_function_eV": 5.11, "dipole_e_Å": -0.12}, {"state": "the products on the surface", "energy_eV": -2.98, "lengths_Å": {"Ru165–O167": 3.18, "Ru165–Cu91": 2.68, "O167–Cu99": 1.86}, "height_of_its_Ru_above_the_undisturbed_layer's_highest_heavy_atom_Å": -3.4, "bonded_neighbours_Å": {"Cu91": "O166 1.98, 9 Cu at 2.40 to 2.62, Ru165 2.68", "Cu99": "O167 1.86, 9 Cu at 2.41 to 2.67", "Ru165": "O168 1.67, O169 1.87, O166 1.89, Cu95 2.53, Cu90 2.64, Cu91 2.68", "O167": "Cu100 1.84, Cu99 1.86, Cu95 1.93"}, "bader_charges_e": {"Cu91": 0.19, "Cu99": 0.28, "Ru165": 1.41, "O167": -1.0}, "moments_muB": {"cell": 0.99, "Cu91": 0.01, "Cu99": 0.0, "Ru165": 0.6, "O167": 0.01}, "work_function_eV": 5.16, "dipole_e_Å": -0.17}], "positions_Å": {"the reaction's top": "Cu90 0.68 -1.27 12.19; Cu91 2.91 -0.04 12.10; Cu95 2.85 -2.57 11.92; Cu96 5.10 -1.25 12.25; Cu99 2.86 -5.05 12.11; Cu100 5.14 -3.77 12.15; Ru165 2.24 -1.92 14.23; O166 3.74 -0.89 13.69; O167 3.64 -3.76 13.29; O168 1.99 -3.07 15.43; O169 0.90 -0.69 14.03"}, "notes_on_the_results": {"doubts": ["Its saddle wasn't followed down to the reactants and the products.", "The search moved inhibitors by up to 3.2 Å across the face, and the energies include that. No barrier to those moves was calculated, so the layer may block more than this shows."]}}], "not_searched": ["No further reaction was searched, since in the learned potential the precursor reacts freely with the face itself."], "note_on_the_rates": "The bound precursor hardly leaves at these temperatures, so its metal is taken up however slowly it then reacts.", "rates": {"celsius": [150, 250, 350], "gas_pressure_Pa": 10, "log10_collisions_with_a_site_per_second": [4.3, 4.3, 4.2], "the_whole_molecule": {"vibrations": "estimated", "entropy_of_adsorption_J_per_mol_K_at_250_C_and_1_bar": -172, "desorption": {"log10_prefactor_per_second_at_250_C": 17.0, "arrhenius_activation_energy_eV_at_250_C": {"r²SCAN+rVV10": 3.73, "rev-vdW-DF2": 2.45, "optB88-vdW": 2.65}, "log10_rate_constant_per_second": {"r²SCAN+rVV10": [-27.4, -18.9, -13.2], "rev-vdW-DF2": [-12.2, -6.6, -2.8], "optB88-vdW": [-14.5, -8.5, -4.4], "spread": [15.2, 12.3, 10.4]}}, "log10_share_of_sites_taken_if_it_did_not_react": {"r²SCAN+rVV10": [0.0, 0.0, 0.0], "rev-vdW-DF2": [0.0, 0.0, 0.0], "optB88-vdW": [0.0, 0.0, 0.0], "spread": [0.0, 0.0, 0.0]}}, "reactions": [{"equation": "RuO₄ → RuO₃* + O*", "note": "By r²SCAN+rVV10 at 150 °C its product mostly falls back, so its rate rests on the assumed further step, and would be higher if that is quicker.", "vibrations": "from the clean face and estimated", "over_its_transition_state_from_the_bound_molecule": {"log10_prefactor_per_second_at_250_C": 13.2, "arrhenius_activation_energy_eV_at_250_C": {"r²SCAN+rVV10": 0.99, "rev-vdW-DF2": 1.08, "optB88-vdW": 1.1}, "log10_rate_constant_per_second": {"r²SCAN+rVV10": [1.3, 3.6, 5.1], "rev-vdW-DF2": [0.3, 2.8, 4.5], "optB88-vdW": [0.1, 2.6, 4.3], "spread": [1.2, 1.0, 0.8]}}, "log10_reverse_rate_constant_per_second": {"r²SCAN+rVV10": [10.3, 10.7, 11.0], "rev-vdW-DF2": [10.6, 10.9, 11.2], "optB88-vdW": [10.5, 10.9, 11.1], "spread": [0.3, 0.2, 0.2]}, "log10_rate_of_first_reaching_its_product_per_site_per_second": {"r²SCAN+rVV10": [1.3, 3.5, 4.2], "rev-vdW-DF2": [0.3, 2.8, 4.0], "optB88-vdW": [0.1, 2.6, 3.9], "spread": [1.2, 0.9, 0.3]}, "log10_rate_per_site_per_second": {"r²SCAN+rVV10": [-9.0, -7.1, -5.8], "rev-vdW-DF2": [-10.3, -8.2, -6.7], "optB88-vdW": [-10.4, -8.3, -6.9], "spread": [1.4, 1.2, 1.1]}}]}}, "on_the_layer_with_one_molecule_missing": {"the_layer_alone": {"room_above_the_roomiest_site_Å": 2.8, "work_function_eV": 4.74, "dipole_e_Å": 0.19}, "binding": {"value": {"quantity": "adsorption energy of the whole precursor, which is negative where it binds", "eV": {"r²SCAN+rVV10": -3.76, "optB88-vdW": -2.82, "rev-vdW-DF2": -2.63}, "agreement": "The slab's 3 methods with dispersion agree on the sign, and span 1.13 eV, or 30% of r²SCAN+rVV10's value."}, "held_by": "bonding of its O to the face's Cu and bonding of its Ru to the face's Cu", "shortest_distances_Å": {"its O to the face's Cu": 1.96}, "height_of_its_Ru_above_the_undisturbed_layer's_highest_heavy_atom_Å": -2.5, "bader_charge_of_the_bound_molecule_e": -1.93}, "reactions": [{"sort": "scission of its Ru–O bond", "equation": "RuO₄ → RuO₃* + O*", "outcome": "DFT converged a saddle.", "doubts": ["Some of these results are doubtful; see the notes after them."], "values": [{"quantity": "energy of the saddle, from the layer and the gas apart", "eV": {"r²SCAN+rVV10": -3.07, "optB88-vdW": -2.16, "rev-vdW-DF2": -2.01}, "agreement": "The slab's 3 methods with dispersion agree on the sign, and span 1.06 eV, or 35% of r²SCAN+rVV10's value."}, {"quantity": "barrier, from the bound precursor to the saddle", "eV": {"r²SCAN+rVV10": 0.69, "optB88-vdW": 0.66, "rev-vdW-DF2": 0.62}, "agreement": "The slab's 3 methods with dispersion span 0.07 eV, or 10% of r²SCAN+rVV10's value."}, {"quantity": "that top less the same reaction's on the clean face, each from its own reactants apart, in its own cell and at its own best site, which needn't be the same one", "eV": {"r²SCAN+rVV10": -0.26, "optB88-vdW": -0.26, "rev-vdW-DF2": -0.22}, "agreement": "The slab's 3 methods with dispersion agree on the sign, and span 0.04 eV, or 15% of r²SCAN+rVV10's value."}, {"quantity": "reaction energy with all the products on the surface, from the layer and the gas apart", "eV": {"r²SCAN+rVV10": -3.27, "optB88-vdW": -2.28, "rev-vdW-DF2": -2.12}, "agreement": "The slab's 3 methods with dispersion agree on the sign, and span 1.15 eV, or 35% of r²SCAN+rVV10's value."}], "states": [{"state": "the reaction's top", "energy_eV": -3.07, "lengths_Å": {"Ru151–O152": 2.27, "Ru151–Cu82": 2.44, "O152–Cu82": 1.95}, "height_of_its_Ru_above_the_undisturbed_layer's_highest_heavy_atom_Å": -3.0, "bonded_neighbours_Å": {"Cu82": "O152 1.95, 9 Cu at 2.34 to 2.67, Ru151 2.44", "Ru151": "O155 1.67, O153 1.89, O154 1.96, O152 2.27, Cu82 2.44, Cu83 2.63, Cu94 2.78", "O152": "Cu100 1.94, Cu82 1.95, Cu104 1.97, Ru151 2.27"}, "bader_charges_e": {"Cu82": 0.17, "Ru151": 1.53, "O152": -1.04}, "moments_muB": {"cell": 0.78, "Cu82": 0.0, "Ru151": 0.5, "O152": 0.02}, "work_function_eV": 5.02, "dipole_e_Å": -0.05}, {"state": "the products on the surface", "energy_eV": -3.27, "lengths_Å": {"Ru151–O152": 3.22, "Ru151–Cu82": 2.57, "O152–Cu82": 1.92}, "height_of_its_Ru_above_the_undisturbed_layer's_highest_heavy_atom_Å": -2.8, "bonded_neighbours_Å": {"Cu82": "O152 1.92, 9 Cu at 2.46 to 2.65, Ru151 2.57", "Ru151": "O155 1.68, O154 1.87, O153 1.87, Cu82 2.57, Cu83 2.61, Cu94 2.67", "O152": "Cu100 1.85, Cu104 1.87, Cu82 1.92"}, "bader_charges_e": {"Cu82": 0.29, "Ru151": 1.43, "O152": -1.02}, "moments_muB": {"cell": 1.38, "Cu82": 0.03, "Ru151": 0.84, "O152": 0.01}, "work_function_eV": 5.04, "dipole_e_Å": -0.06}], "positions_Å": {"the reaction's top": "Cu82 -1.42 4.99 11.86; Cu83 -1.37 2.49 12.22; Cu94 -3.74 3.81 12.18; Cu98 -3.65 1.32 12.27; Cu99 -3.70 6.32 12.24; Cu100 -1.53 7.53 12.19; Cu104 0.73 6.22 12.20; Ru151 -1.83 4.22 14.15; O152 -0.86 6.12 13.35; O153 -3.47 5.07 13.71; O154 -2.69 2.54 13.65; O155 -0.83 4.24 15.48"}, "notes_on_the_results": {"doubts": ["Its saddle wasn't followed down to the reactants and the products.", "The search moved inhibitors by up to 2.3 Å across the face, and the energies include that. No barrier to those moves was calculated, so the layer may block more than this shows."]}}], "not_searched": ["No further reaction was searched, since in the learned potential the precursor reacts freely with the face itself."], "note_on_the_rates": "The bound precursor hardly leaves at these temperatures, so its metal is taken up however slowly it then reacts.", "rates": {"celsius": [150, 250, 350], "gas_pressure_Pa": 10, "log10_collisions_with_a_site_per_second": [4.3, 4.3, 4.2], "the_whole_molecule": {"vibrations": "estimated", "entropy_of_adsorption_J_per_mol_K_at_250_C_and_1_bar": -172, "desorption": {"log10_prefactor_per_second_at_250_C": 17.0, "arrhenius_activation_energy_eV_at_250_C": {"r²SCAN+rVV10": 3.75, "rev-vdW-DF2": 2.62, "optB88-vdW": 2.81}, "log10_rate_constant_per_second": {"r²SCAN+rVV10": [-27.6, -19.1, -13.3], "rev-vdW-DF2": [-14.2, -8.2, -4.2], "optB88-vdW": [-16.4, -10.0, -5.7], "spread": [13.4, 10.9, 9.1]}}, "log10_share_of_sites_taken_if_it_did_not_react": {"r²SCAN+rVV10": [0.0, 0.0, 0.0], "rev-vdW-DF2": [0.0, 0.0, 0.0], "optB88-vdW": [0.0, 0.0, 0.0], "spread": [0.0, 0.0, 0.0]}}, "reactions": [{"equation": "RuO₄ → RuO₃* + O*", "note": "By r²SCAN+rVV10 at 150 °C its product mostly falls back, so its rate rests on the assumed further step, and would be higher if that is quicker, as when its parts move apart on the metal or one of them desorbs.", "vibrations": "from the clean face and estimated", "over_its_transition_state_from_the_bound_molecule": {"log10_prefactor_per_second_at_250_C": 13.2, "arrhenius_activation_energy_eV_at_250_C": {"r²SCAN+rVV10": 0.74, "rev-vdW-DF2": 0.66, "optB88-vdW": 0.7}, "log10_rate_constant_per_second": {"r²SCAN+rVV10": [4.4, 6.1, 7.2], "rev-vdW-DF2": [5.3, 6.8, 7.8], "optB88-vdW": [4.8, 6.4, 7.5], "spread": [0.9, 0.7, 0.6]}}, "log10_reverse_rate_constant_per_second": {"r²SCAN+rVV10": [10.1, 10.6, 10.9], "rev-vdW-DF2": [11.3, 11.5, 11.6], "optB88-vdW": [11.0, 11.3, 11.5], "spread": [1.2, 0.9, 0.7]}, "log10_rate_of_first_reaching_its_product_per_site_per_second": {"r²SCAN+rVV10": [4.1, 4.2, 4.2], "rev-vdW-DF2": [4.3, 4.3, 4.2], "optB88-vdW": [4.2, 4.3, 4.2], "spread": [0.2, 0.1, 0.0]}, "log10_rate_per_site_per_second": {"r²SCAN+rVV10": [-5.7, -4.5, -3.6], "rev-vdW-DF2": [-6.0, -4.7, -3.8], "optB88-vdW": [-6.2, -4.9, -4.0], "spread": [0.5, 0.4, 0.4]}}]}}, "run_times": ["annealing of the layer with the learned potential PET-MAD and D3(BJ), 2 runs (150 to 164 atoms): 498 to 705 s each on 16 vCPUs (AMD EPYC).", "search for the precursor's poses on the layer with the learned potential PET-MAD and D3(BJ), 2 runs (155 to 169 atoms): 692 to 1,141 s each on 16 vCPUs (AMD EPYC).", "search for the precursor's reaction in the layer with the learned potential PET-MAD and D3(BJ), 2 runs (155 to 169 atoms): 2,712 to 2,952 s each on 16 vCPUs (AMD EPYC).", "r²SCAN+rVV10 relaxation of a molecule in the DFT code, with the learned potential PET-MAD choosing the steps (5 atoms): 20 s on 8 vCPUs (AMD EPYC).", "r²SCAN+rVV10 single point of a molecule in the DFT code, with a search for lower electronic states (5 atoms): 37 s on 8 vCPUs (AMD EPYC).", "r²SCAN+rVV10 relaxation, with the learned potential PET-MAD choosing the steps, 11 runs (150 to 169 atoms): 72 to 1,500 s each on 16 vCPUs (AMD EPYC, Intel Xeon).", "anneals by molecular dynamics, and relaxations with a learned potential, and not DFT, 5 runs (155 to 169 atoms): 79 to 207 s each on one shared H100.", "r²SCAN+rVV10 single point, with a search for lower electronic states, 7 runs (150 to 169 atoms): 1,199 to 8,752 s each on 16 vCPUs (AMD EPYC, Intel Xeon).", "r²SCAN+rVV10 search for a saddle in the DFT code, with the learned potential PET-MAD choosing the steps, 4 runs (155 to 169 atoms): 2,358 to 7,503 s each on 16 vCPUs (AMD EPYC, Intel Xeon).", "r²SCAN+rVV10 search for a saddle in the DFT code, with the learned potential PET-MAD choosing the steps, 2 runs (155 to 169 atoms): 4,264 to 4,487 s each on 32 vCPUs (AMD EPYC).", "r²SCAN+rVV10 single point, with a search for lower electronic states, 5 runs (155 to 169 atoms): 727 to 1,866 s each on 32 vCPUs (AMD EPYC, Intel Xeon).", "r²SCAN+rVV10 relaxation, with the learned potential PET-MAD choosing the steps, 2 runs (155 to 169 atoms): 2,151 to 3,645 s each on 32 vCPUs (Intel Xeon).", "rev-vdW-DF2 single point, with a search for lower electronic states, 4 runs (150 to 169 atoms): 904 to 1,829 s each on 16 vCPUs (AMD EPYC, Intel Xeon).", "optB88-vdW single point, with a search for lower electronic states, 2 runs (150 to 164 atoms): 1,088 to 1,829 s each on 16 vCPUs (AMD EPYC, Intel Xeon).", "rev-vdW-DF2 single point of a molecule in the DFT code, with a search for lower electronic states (5 atoms): 24 s on 8 vCPUs (Intel Xeon).", "optB88-vdW single point of a molecule in the DFT code, with a search for lower electronic states (5 atoms): 24 s on 8 vCPUs (Intel Xeon).", "a run of the DFT code that needed more memory, 3 runs (155 to 169 atoms): 1,236 to 4,710 s each on 16 vCPUs (AMD EPYC, Intel Xeon).", "optB88-vdW single point, with a search for lower electronic states, 6 runs (155 to 169 atoms): 475 to 1,833 s each on 32 vCPUs (AMD EPYC, Intel Xeon).", "rev-vdW-DF2 single point, with a search for lower electronic states, 4 runs (155 to 169 atoms): 557 to 1,076 s each on 32 vCPUs (AMD EPYC)."]}